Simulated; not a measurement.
{"formula": "TlScVCl6", "space_group": "P-31c", "property": "refractive index and optical absorption", "method": {"name": "r²SCAN+U+rVV10 by independent particles, moved to HSE06's gap, without excitons, local fields, phonons or spin–orbit coupling", "program": "dft", "known_error": "We have no test on magnets, and in our tests on 54 other crystals with direct gaps over 1.2 eV, it missed the refractive index measured below the gap by 3% on average."}, "notes": ["In a magnet one shift for all transitions is crude, and those within an ion's own shell, which colour many such crystals, are missing. If p, d or f levels of Tl form a band edge, spin–orbit coupling mixes them, which can brighten a weak or forbidden transition, though not one that parity forbids.", "The onsets share the error of HSE06's gap. In our tests on 44 magnetic insulators of 3d metals, HSE06 missed the measured gap, mostly an edge of absorption, by 0.7 eV on average, and was usually too wide.", "The remaining notes are on the crystal's structure and ground state.", "In our tests on five chlorides and bromides, the gap in r²SCAN with a U was up to 1.5 eV too narrow.", "r²SCAN+U+rVV10 can choose the wrong magnetic order, or give one to a crystal that really has none."], "caution": "The crystal's structure or ground state is in some doubt; see the notes after the results.", "structure": {"cell": {"a": 6.426, "c": 14.035}, "sites": [["Tl", "2b", 0, 0, 0], ["Sc", "2c", "1/3", "2/3", 0.25], ["V", "2d", "2/3", "1/3", 0.25], ["Cl", "12i", 0, 0.367, 0.6483]], "relaxed_in": "r²SCAN+U+rVV10 (U = 1 eV on V)", "starting_structure": "a calculated one from the Alexandria database"}, "values": {"refractive_index_at_long_wavelengths": 1.84, "electronic_permittivity": 3.37, "refractive_index_at_589_nm": 1.88, "birefringence_at_long_wavelengths": 0.004, "birefringence_at_589_nm": 0.001, "abbe_number": 22, "onset_of_direct_absorption_at_1_per_μm_eV": 3.27, "onset_above_band_gap_eV": 0.05, "onset_of_direct_absorption_at_10_per_μm_eV": 3.37, "direct_absorption_at_589_nm_per_μm": 0, "efficiency_of_an_ideal_solar_cell_0.5_μm_thick_by_direct_absorption_percent": 1.6}, "ground_state": {"method": "r²SCAN+U+rVV10", "program": "dft", "energy_above_hull_meV_per_atom": 23, "magnetic_order": "antiferromagnetic", "kind_of_order_is_decided_in_this_method": false}, "notes_on_the_results": {"notes": ["Every transition is moved up by 1.04 eV, which makes the least direct gap 3.22 eV, as in HSE06. That is also its band gap.", "The transition across r²SCAN+U+rVV10's least direct gap, at M, is forbidden or nearly so: its Kane energy 2|p|²/m is under 0.01 eV. The first transition at that point whose mean Kane energy is 1 eV or more lies 2.23 eV higher.", "Up to 10 eV, the mean ε₂, smoothed by 0.1 eV, has peaks of 0.97 at 3.4 eV, 1.9 at 5.4 eV, 5.3 at 7.3 eV and 4.6 at 8.0 eV.", "The remaining notes are on the crystal's structure and ground state.", "The magnetic order is undecided, since the lowest states are too close to rank with confidence.", "The gap depends on the order: in r²SCAN+U+rVV10 and on the same k-points, another state, with a net moment of 3.0 μB per formula unit, has a gap that is 0.09 eV narrower."]}, "run_times": {"this_property": ["HSE06 single point with band energies (18 atoms, 32 k-points, bands at 1 k-point, spin-polarised): 39 s on 16 vCPUs (AMD EPYC).", "r²SCAN+U+rVV10 single point with independent-particle optics (18 atoms, 108 k-points, 189 bands, k·p interpolation between the k-points, spin-polarised): 2.3 min on 16 vCPUs (Intel Xeon).", "r²SCAN+U+rVV10 single point with independent-particle optics (18 atoms, 108 k-points, 1 k-point for the optics, 53 empty bands, spin-polarised): 1.8 min on 16 vCPUs (Intel Xeon).", "Together these used 76 vCPU-minutes."]}}